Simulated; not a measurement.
{"formula": "NbV2Ru", "space_group": "P4/mmm", "property": "plasma frequency and Fermi velocity", "method": {"name": "r²SCAN", "program": "The DFT code and BoltzTraP2 26.3.1", "known_error": "In our tests on 28 metals, its plasma frequencies missed the measured ones by 13% in the median and were mostly too high, most of all in the magnets Fe and FeSn, at 1.7 and 2.6 times the measured."}, "notes": ["BoltzTraP2 interpolated the bands from 315 irreducible k-points. The sums over the Fermi surface are at 300 K, without spin–orbit coupling. The plasma frequency is Drude's, unscreened. All electrons are taken to have one mean free path λ, which isn't calculated. Correlations that make electrons heavier are left out."], "values": {"plasma_frequency_eV": 5.88, "rms_fermi_velocity_1e5_m_per_s": 6.39, "resistivity_times_mean_free_path_1e-16_ohm_m2": 9.62, "lowest_plasma_frequency_eV": 5.84, "highest_plasma_frequency_eV": 5.91, "resistivity_times_mean_free_path_along_best_axis_1e-16_ohm_m2": 9.44, "resistivity_times_mean_free_path_along_worst_axis_1e-16_ohm_m2": 10.0}, "structure": {"cell": {"a": 4.33, "c": 3.054}, "sites": [["Nb", "1a", 0, 0, 0], ["V", "2e", 0, 0.5, 0.5], ["Ru", "1c", 0.5, 0.5, 0]], "relaxed_in": "r²SCAN", "starting_structure": "a calculated one from the Alexandria database"}, "ground_state": {"method": "r²SCAN", "program": "dft", "energy_above_hull_meV_per_atom": 61, "magnetic_order": "none"}, "notes_on_the_results": {"notes": ["The plasma frequency is 5.91 eV in the ab plane and 5.84 along c, with a root mean square of 5.88. On their own k-mesh, these sums have 0.46 states per eV and atom at the Fermi level.", "The resistivity times λ is 9.44 × 10⁻¹⁶ Ω m² in the ab plane and 10.0 along c, with a harmonic mean of 9.62."]}, "run_times": {"this_property": ["r²SCAN single point with band energies, 3 runs (4 atoms, 784 k-points): from 10 s (bands at 135 k-points) to 12 s (bands at 320 k-points) on 4 vCPUs (Intel Xeon), summing to 32 s.", "BoltzTraP2, band interpolation and Boltzmann transport, 2 runs (4 atoms, 8 bands): 11 s (315 irreducible k-points) and 18 s (135 irreducible k-points) on 4 vCPUs (AMD EPYC).", "Together these used 4.1 vCPU-minutes."]}}